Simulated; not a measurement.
{"formula": "BaPt2O6", "space_group": "P-31m", "property": "surface energy and work function", "of": {"face": "(0 0 0 1)", "termination": "half a plane of Ba, with 3 O at 1.78 Å beneath it as cut"}, "method": {"name": "r²SCAN on a slab", "program": "dft", "known_error": "In our r²SCAN tests on four faces of Fe and Ni, work functions were 0.25 to 1.0 eV too low, and Fe's mean surface energy matched measurement; other magnets' are untested."}, "notes": ["The slab was started in the crystal's magnetic order, and no other was tried at the face.", "The surface stress is rough: in our test on one face of a metal, it went from 0.8 to 1.9 N/m with the mesh and the thickness.", "The moments are sizes, for each element's outermost atoms, however deep those lie. Each is within a sphere whose radius is about 0.4 of its atom's shortest bond, so a change in that bond at the face changes the value by that alone.", "The cut leaves half of one plane on each side, and a face that ends in a whole plane can have very different values.", "The cut breaks 12.5 Ba–O (2.67 Å) bonds per nm², for the two new faces together.", "The slab is bare and stoichiometric. A learned potential (PET-OMat) chose its cut and starting positions, from which r²SCAN relaxed it. A reconstruction may have been missed, and no other thickness was tried.", "The values leave out spin–orbit coupling.", "The remaining notes are on the crystal's structure and ground state.", "Without a U, r²SCAN can turn an insulating oxide or halide with moments into a metal.", "The magnetic orders were compared without spin–orbit coupling, which is strong on Pt, and can change which is lowest.", "r²SCAN can give a metal moments that are too large, or that the real one lacks, and can choose the wrong order."], "caution": "The crystal's structure or ground state is in some doubt; see the notes after the results.", "values": {"surface_energy_J_per_m2": 0.77, "work_function_eV": 3.23, "tensile_surface_stress_averaged_over_directions_N_per_m": -0.4, "outer_atoms_move_out_from_slab_middle_A": {"Ba": -0.45}, "moment_within_spheres_of_topmost_atoms_μB": {"Pt": 0.29}, "their_moment_within_spheres_in_the_crystal_μB": {"Pt": 0.31}}, "structure": {"cell": {"a": 5.273, "c": 5.731}, "sites": [["Ba", "1a", 0, 0, 0], ["Pt", "2d", "1/3", "2/3", 0.5], ["O", "6k", 0.3779, 0, 0.3107]], "relaxed_in": "r²SCAN", "starting_structure": "a calculated one from the Open Quantum Materials Database", "slab": {"atoms": 36, "thickness_A": 11.5, "surface_cell": {"a": 5.27, "b": 9.13, "gamma": 90.0}}}, "ground_state": {"method": "r²SCAN", "program": "dft", "energy_above_hull_meV_per_atom": 45, "magnetic_order": "antiferromagnetic"}, "notes_on_the_results": {"notes": ["The remaining notes are on the crystal's structure and ground state.", "The Pt ions lie on a symmetry axis and, by a rough count from the net moment, may have their d level partly filled, and no run started from a Jahn–Teller distortion that alternates from ion to ion. So r²SCAN could have missed a gap that needs such a distortion, or an order of the orbitals or charges.", "Spin–orbit coupling takes the ground state's density of states at the Fermi level from 0.08 to 0.40 per eV per atom."]}, "run_times": {"this_property": ["The learned potential PET-OMat, first guess at the structure, which DFT may not use (18 atoms): 9 s on 4 vCPUs (AMD EPYC).", "The learned potential PET-OMat, screening and relaxations of candidate slabs, 4 runs: from 79 s (at most 96 atoms, 1 face) to 5.1 min (at most 96 atoms, 8 faces) on 16 vCPUs (AMD EPYC), summing to 14 min.", "r²SCAN relaxation in a fixed cell, 4 runs (spin-polarised, cell with vacuum): from 54 s (36 atoms, 28 k-points, 5 steps) to 21 min (90 atoms, 14 k-points, 14 steps) on 16 vCPUs, summing to 27 min.", "r²SCAN single point, 7 runs (spin-polarised): from 55 s (18 atoms, 836 k-points) to 12 min (90 atoms, 33 k-points, cell with vacuum) on 16 vCPUs, summing to 32 min.", "Together these used 19 vCPU-hours.", "These runs were for 4 cuts of its faces together."]}}